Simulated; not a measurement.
{"title": "C₃H₈(g) → CH(CH₃)₂* + H*, at two top atoms that face each other across a trough (bare Al and bare N) on AlN(10-10)", "sort": "dissociative adsorption", "process": "epitaxy on AlN from the vapour, or its doping, pretreatment or contamination", "equation": "C₃H₈(g) → CH(CH₃)₂* + H*", "surface": "AlN(10-10): the unreconstructed m-plane. It is clean. The site is two top atoms that face each other across a trough (Al and N), which are bare. In the equation, * marks a group on the surface.", "molecules": ["propane"], "series": [{"series": "dissociative adsorption, as the reaction changes (crystal: AlN; face: (10-10); cover of the other sites: none; at two top atoms that face each other across a trough (bare Al and bare N))", "what_changes": "the reaction", "here": "C₃H₈(g) → CH(CH₃)₂* + H*"}, {"series": "dissociative adsorption, as the crystal changes (reaction: C₃H₈(g) → CH(CH₃)₂* + H*; face: (10-10); cover of the other sites: none; site: two top atoms that face each other across a trough)", "what_changes": "the crystal", "here": "AlN, at two top atoms that face each other across a trough (bare Al and bare N)"}, {"series": "dissociative adsorption, as the site changes (reaction: C₃H₈(g) → CH(CH₃)₂* + H*; crystal: AlN; face: (10-10); cover of the other sites: none)", "what_changes": "the site", "here": "at two top atoms that face each other across a trough (bare Al and bare N)"}], "method": {"slab": "The slab has 6 atomic layers, and was built at the bulk's r²SCAN+rVV10 lattice constants. Its lowest two layers are held, as is the underside's ending of H. The top's reconstruction and cover were chosen, and weren't tested against others. For this record DFT relaxed all but the 48 held atoms of the slab's 112 (Al₄₈N₄₈H₁₆), in a periodic cell of 12.42 by 9.95 Å at 90° (1.23 nm²) that is 25 Å high. Any DFT that went into making the slab beforehand, as for its lattice constants, was done in our DFT code, another plane-wave PAW code.", "dft": "Plane-wave PAW DFT in VASP 6.6.1, with a cutoff of 500 eV, a 2×2 mesh of k-points shifted from Γ by 0.5 and 0.5 of a step, Gaussian smearing of 0.02 eV and a dipole correction. Each gas is one molecule in a box, at the same cutoff. The PAW datasets are VASP's Al, C_GW_new, H_GW and N_GW_new, whose projectors are applied in real space on slabs. Structures were converged on r²SCAN+rVV10's own forces, to 0.03 eV/Å unless a doubt says otherwise, by our optimiser, in which a learned potential only chooses the next point. Each energy is then a single point from a fresh start, with its total moment held at a whole number. Where a closed shell on a slab had orbitals that polarise easily, or a narrow gap, a start with opposed moments was tried too, and a triplet if that won, if the gap was narrow or, in r²SCAN+rVV10, if one atom had filled and empty levels close together. A molecule with a small gap was tried at other total moments. Other methods began from r²SCAN+rVV10's moments, and on a slab kept an open shell's total. The lowest state is given, and that search can miss a lower one. The values in HSE06-D3(BJ), rev-vdW-DF2 and RPBE are such single points on r²SCAN+rVV10's structures, and not those methods' own minima or saddles. RPBE has no dispersion term, so can put a state that dispersion binds, as it does a large adsorbed molecule, far too high. The values on a finer k-mesh are single points on the same structures. Short launches in RPBE start each run, seed its spins, and print the charges of r²SCAN+rVV10's orbitals, which they then hold still. Their energies and forces, of which VASP can warn, aren't used.", "search": "Paths were searched with the potential PET-MAD (PET-MAD-S 1.6, learned from r²SCAN without spin), with D3(BJ) added. From 2 choices of reacting atoms it relaxed 97 poses with the bonds half made, tried to climb from 3 of them to saddles, and drove the bonds from 10 other starts, and found 13 paths, repeats included. The choices were of these sorts: CH(CH₃)₂ goes to the Al atom and H to the N atom; CH(CH₃)₂ goes to the N atom and H to the Al atom. One of the lowest paths was then tried in DFT. Each saddle has a negative curvature in DFT, and was followed down on both sides. A lower path, or another reaction altogether, may exist. Any barrier between the gas and the path's start wasn't searched for in DFT.", "zero_point_terms": "They are harmonic, from the vibrations of 19 atoms at and around the reacting bonds, with all the others held. Each is for r²SCAN+rVV10's own states, and needn't suit a method whose value is between others. DFT's are from central differences of 0.03 Å, which soften the turning of an X–H, so that a free H₂'s or HF's reads up to about 200i cm⁻¹. "}, "known_errors": ["This sort of step missed our check against measurements. Against 3 measured activation energies of hydrides' and HCl's sticking on Si(001) and Ge(001), with zero-point terms added and the lowest of our mechanisms for each, r²SCAN+rVV10 was off by 0.33 eV on average (98% of their mean size), and too low in each. On the same structures the error was 0.26 eV (77%) in HSE06-D3(BJ), 0.21 eV (62%) in rev-vdW-DF2, 0.19 eV (57%) in RPBE. An apparent activation energy of sticking is only a rough measure of the saddle's energy from the gas. These checks, and any counts of repeated searches, are from calculations in our DFT code, another code. On our DFT code's structures for 81 cases, VASP's barriers and energies differed from that code's by a mean 0.016 eV in r²SCAN+rVV10 (1.4% of their mean size), by 0.009 eV or less in HSE06-D3(BJ) and RPBE (under 1%), and by 0.031 eV in rev-vdW-DF2 (3%). In the 38 quickest of 64 cases that were repeated whole, r²SCAN+rVV10's values differed by a median 0.013 eV (1%). But three of those searches ended with another path or site, and had values up to fourfold, or 1.5 eV, apart.", "In 94 random steps of this kind, a second search with two to four times the tries found a path more than 0.1 eV lower, or one with no barrier, in 6, where barriers averaged 1.0 eV. Six slower ones hadn't ended, and neither search can find a mechanism that wasn't among its routes.", "In our DFT code, a finer k-mesh moved barriers and reaction energies by under 0.01 eV on average (under 1%), and by 0.17 eV at most.", "Energies are electronic ones, extrapolated to no smearing, with no zero-point, thermal or entropy terms and no spin–orbit coupling. They hold for this slab and coverage, and the slab's size wasn't varied for this case."], "reacting_bonds": {"site_and_mechanism": "CH(CH₃)₂ goes to the Al atom and H to the N atom", "bonds_to_form": ["C113–Al2", "H122–N14"], "bonds_to_break": ["C113–H122"]}, "outcome": "One saddle was found on the path.", "values": [{"quantity": "barrier", "definition": "The energy of the saddle less that of the path's start.", "eV": {"r²SCAN+rVV10": 0.57, "HSE06-D3(BJ)": 0.59, "rev-vdW-DF2": 0.54, "RPBE": 0.73, "r²SCAN+rVV10 on a finer k-mesh": 0.57}, "agreement": "The slab's 3 methods with dispersion span 0.05 eV, or 9% of r²SCAN+rVV10's value.", "zero_point_term_to_add_eV": {"r²SCAN+rVV10": -0.13}}, {"quantity": "saddle's energy from the gas", "definition": "The energy of the saddle less that of the reactants apart. It's negative where the saddle lies below the gas's level.", "eV": {"r²SCAN+rVV10": -0.05, "HSE06-D3(BJ)": -0.11, "rev-vdW-DF2": 0.01, "RPBE": 0.87, "r²SCAN+rVV10 on a finer k-mesh": -0.05}, "agreement": "The slab's 3 methods with dispersion lie on both sides of zero, and span 0.12 eV. RPBE, without dispersion, has the opposite sign to r²SCAN+rVV10.", "zero_point_term_to_add_eV": {"r²SCAN+rVV10": -0.12}}, {"quantity": "reverse barrier", "definition": "The energy of the saddle less that of the path's end.", "eV": {"r²SCAN+rVV10": 1.05, "HSE06-D3(BJ)": 1.1, "rev-vdW-DF2": 1.01, "RPBE": 1.09, "r²SCAN+rVV10 on a finer k-mesh": 1.05}, "agreement": "The slab's 3 methods with dispersion span 0.09 eV, or 9% of r²SCAN+rVV10's value.", "zero_point_term_to_add_eV": {"r²SCAN+rVV10": -0.1}}, {"quantity": "largest rise", "definition": "Each method's own largest rise from one state to a later one, between the reactants and the products, among the states that it calculated. In r²SCAN+rVV10 it's from the path's start to the saddle.", "eV": {"r²SCAN+rVV10": 0.57, "HSE06-D3(BJ)": 0.59, "rev-vdW-DF2": 0.54, "RPBE": 0.87, "r²SCAN+rVV10 on a finer k-mesh": 0.57}, "agreement": "The slab's 3 methods with dispersion span 0.05 eV, or 9% of r²SCAN+rVV10's value.", "zero_point_term_to_add_eV": {"r²SCAN+rVV10": -0.13}}, {"quantity": "adsorption energy", "definition": "The energy of the path's start less that of the reactants apart. It's negative where the gas binds, before it reacts. Only places near the reacting sites were searched.", "eV": {"r²SCAN+rVV10": -0.61, "HSE06-D3(BJ)": -0.7, "rev-vdW-DF2": -0.53, "RPBE": 0.13, "r²SCAN+rVV10 on a finer k-mesh": -0.61}, "agreement": "The slab's 3 methods with dispersion agree on the sign, and span 0.17 eV, or 28% of r²SCAN+rVV10's value. RPBE, without dispersion, has the opposite sign to r²SCAN+rVV10.", "zero_point_term_to_add_eV": {"r²SCAN+rVV10": 0.02}}, {"quantity": "reaction energy", "definition": "The energy of the path's end less that of the reactants apart. It's negative where the step releases energy. The product is the minimum in which this path ends, and may not be the lowest.", "eV": {"r²SCAN+rVV10": -1.1, "HSE06-D3(BJ)": -1.21, "rev-vdW-DF2": -1.0, "RPBE": -0.23, "r²SCAN+rVV10 on a finer k-mesh": -1.1}, "agreement": "The slab's 3 methods with dispersion agree on the sign, and span 0.21 eV, or 19% of r²SCAN+rVV10's value. RPBE, without dispersion, has the same sign as r²SCAN+rVV10.", "zero_point_term_to_add_eV": {"r²SCAN+rVV10": -0.01}}, {"quantity": "reaction energy to the lowest product found", "definition": "The same equation's energy, to the lowest product of a separate search over sites and conformers, which a learned potential proposed and DFT relaxed. No path to that product was calculated. This case's series take this value. Its route or site, before it relaxed: CH(CH₃)₂ goes to the Al atom and H to the N atom. In it Al2 is bonded to N6, N22, N23 and C113; N14 is bonded to H122, Al10, Al19 and Al18; C113 is bonded to H123, C114, C118 and Al2; H122 is bonded to N14.", "eV": {"r²SCAN+rVV10": -1.18, "HSE06-D3(BJ)": -1.3, "rev-vdW-DF2": -1.09, "RPBE": -0.33, "r²SCAN+rVV10 on a finer k-mesh": -1.18}, "agreement": "The slab's 3 methods with dispersion agree on the sign, and span 0.21 eV, or 18% of r²SCAN+rVV10's value. RPBE, without dispersion, has the same sign as r²SCAN+rVV10."}], "rate_constants": {"about": "log₁₀ of rates in s⁻¹ over one saddle at one site, by harmonic transition-state theory. Each takes its method's energies, and r²SCAN+rVV10's quantum vibrations of the atoms that the zero-point terms cover, with those under 50 cm⁻¹ raised to that. The spread is that of the methods with dispersion. It isn't the whole error, since tunnelling, other paths, anharmonic motion and the other atoms' entropy are left out. None is given where a barrier is too low for the theory, or from a molecule that the method binds by under 3kT. They haven't been checked against measurements, and aren't rates of growth or etching.", "tables": [{"of": "From the gas over the saddle. It's for a free site and an ideal gas at 1 Torr, and holds while adsorbed molecules mostly desorb again. None is given where they would mostly fill the site.", "rates": [{"celsius": 1100, "log10_per_second": {"r²SCAN+rVV10": 2.4, "HSE06-D3(BJ)": 2.6, "rev-vdW-DF2": 2.2, "RPBE": -0.9}, "spread_in_decades": 0.4}, {"celsius": 1350, "log10_per_second": {"r²SCAN+rVV10": 2.5, "HSE06-D3(BJ)": 2.7, "rev-vdW-DF2": 2.3, "RPBE": -0.4}, "spread_in_decades": 0.4}, {"celsius": 1600, "log10_per_second": {"r²SCAN+rVV10": 2.6, "HSE06-D3(BJ)": 2.7, "rev-vdW-DF2": 2.4, "RPBE": 0.1}, "spread_in_decades": 0.3}]}, {"of": "From the path's start over the saddle. The molecule can desorb instead, so this doesn't rank gases by how readily they react.", "rates": [{"celsius": 1100, "log10_per_second": {"r²SCAN+rVV10": 10.4, "HSE06-D3(BJ)": 10.3, "rev-vdW-DF2": 10.5, "RPBE": null}, "spread_in_decades": 0.2}, {"celsius": 1350, "log10_per_second": {"r²SCAN+rVV10": 10.7, "HSE06-D3(BJ)": 10.6, "rev-vdW-DF2": 10.8, "RPBE": null}, "spread_in_decades": 0.2}, {"celsius": 1600, "log10_per_second": {"r²SCAN+rVV10": 10.9, "HSE06-D3(BJ)": 10.8, "rev-vdW-DF2": 11.0, "RPBE": null}, "spread_in_decades": 0.2}]}, {"of": "Backwards from the path's end over the saddle.", "rates": [{"celsius": 1100, "log10_per_second": {"r²SCAN+rVV10": 9.7, "HSE06-D3(BJ)": 9.4, "rev-vdW-DF2": 9.8, "RPBE": 9.5}, "spread_in_decades": 0.4}, {"celsius": 1350, "log10_per_second": {"r²SCAN+rVV10": 10.2, "HSE06-D3(BJ)": 10.0, "rev-vdW-DF2": 10.3, "RPBE": 10.1}, "spread_in_decades": 0.3}, {"celsius": 1600, "log10_per_second": {"r²SCAN+rVV10": 10.6, "HSE06-D3(BJ)": 10.5, "rev-vdW-DF2": 10.7, "RPBE": 10.5}, "spread_in_decades": 0.2}]}]}, "notes": ["HSE06-D3(BJ)'s exact exchange is on VASP's coarser grid (PRECFOCK = Fast). "], "states": {"about": "All of these are r²SCAN+rVV10's, unless a key names another method. An atom's number is its place in the cell, and a bonded neighbour is any atom within about 1.3 times the sum of the covalent radii, which at a saddle can be a mere contact. Energies count from the surface before the step, with any arriving gas far away. An imaginary wavenumber is from DFT's curvature along a direction that the optimiser's model gave, so its size is roughly a lower limit. A slab's gap and edges are those of the whole thin slab at its k-points, surface states and underside included, so they aren't the material's own. Those points omit Γ, so they can overstate even the slab's gap, and serve only to compare states. Where a molecule has no bound empty level, its LUMO is a state of its box. The dipole is the whole cell's, and is positive where its positive end is on top. Bader's charges are from VASP's smooth valence density, in basins that critic2 found, and in tests lay up to 0.23 e from those of our DFT code (about 6% of Si's, and 10% of H's). ", "in_order": [{"state": "the surface before the step", "is": "a minimum", "bonded_neighbours_Å": {"Al2": "N6 1.76, N22 1.84, N23 1.84", "N14": "Al10 1.76, Al18 1.83, Al19 1.83"}, "bader_charges_e": {"Al2": 2.33, "N14": -2.32}, "gap_eV": {"r²SCAN+rVV10": 3.42, "HSE06-D3(BJ)": 4.17}, "band_edges_from_the_vacuum_eV": {"r²SCAN+rVV10": {"highest_filled": -5.84, "lowest_empty": -2.42}, "HSE06-D3(BJ)": {"highest_filled": -6.33, "lowest_empty": -2.16}}, "dipole_e_Å": 0.96}, {"state": "the arriving gas", "is": "a molecule of C₃H₈", "lengths_Å": {"C113–H122": 1.1}, "bonded_neighbours_Å": {"C113": "H122 1.10, H123 1.10, C114 1.52, C118 1.52", "H122": "C113 1.10"}, "bader_charges_e": {"C113": 0.07, "H122": -0.02}, "homo_lumo_gap_eV": {"r²SCAN+rVV10": 7.88, "HSE06-D3(BJ)": 8.28}}, {"state": "the path's start", "is": "a minimum", "energy_eV": -0.61, "lengths_Å": {"C113–Al2": 2.48, "H122–N14": 2.27, "C113–H122": 1.12}, "bonded_neighbours_Å": {"Al2": "N6 1.77, N23 1.86, N22 1.86, H122 2.01, C113 2.48", "N14": "Al10 1.76, Al19 1.83, Al18 1.83", "C113": "H123 1.10, H122 1.12, C114 1.52, C118 1.52, Al2 2.48", "H122": "C113 1.12, Al2 2.01"}, "bader_charges_e": {"Al2": 2.38, "N14": -2.3, "C113": -0.06, "H122": -0.05, "sum over the atoms from the gas": -0.06}, "gap_eV": {"r²SCAN+rVV10": 3.29, "HSE06-D3(BJ)": 4.06}, "dipole_e_Å": 1.28, "other_bonds_since_the_reactants": "Al2–H122 formed"}, {"state": "the saddle", "is": "a saddle", "energy_eV": -0.05, "lengths_Å": {"C113–Al2": 2.14, "H122–N14": 1.37, "C113–H122": 1.44}, "angles_deg": {"H122–C113–Al2": 71, "C113–H122–N14": 173}, "imaginary_wavenumber_per_cm": 1339, "bonded_neighbours_Å": {"Al2": "N6 1.80, N23 1.89, N22 1.89, C113 2.14", "N14": "Al10 1.80, Al18 1.88, Al19 1.88", "C113": "H123 1.11, C114 1.53, C118 1.54, Al2 2.14", "H122": "none"}, "bader_charges_e": {"Al2": 2.39, "N14": -2.18, "C113": -0.49, "H122": 0.35, "sum over the atoms from the gas": -0.22}, "gap_eV": {"r²SCAN+rVV10": 2.97, "HSE06-D3(BJ)": 3.74}, "dipole_e_Å": 1.14}, {"state": "the path's end", "is": "a minimum", "energy_eV": -1.1, "lengths_Å": {"C113–Al2": 2.01, "H122–N14": 1.02, "C113–H122": 2.79}, "bonded_neighbours_Å": {"Al2": "N6 1.84, N23 1.95, N22 1.95, C113 2.01", "N14": "H122 1.02, Al10 1.85, Al19 1.93, Al18 1.93", "C113": "H123 1.10, C118 1.53, C114 1.54, Al2 2.01", "H122": "N14 1.02"}, "bader_charges_e": {"Al2": 2.37, "N14": -2.08, "C113": -0.51, "H122": 0.47, "sum over the atoms from the gas": -0.31}, "gap_eV": {"r²SCAN+rVV10": 2.61, "HSE06-D3(BJ)": 3.36}, "dipole_e_Å": 1.02}]}, "structures": {"about": "Positions in Å of the reacting groups and the atoms that hold them, with the vacuum along +z. The slab is periodic in its plane, so two bonded atoms may be printed a cell apart. The minima and saddles are r²SCAN+rVV10's.", "the path's start": "Al2 4.66 2.58 13.61; N6 4.65 4.35 13.72; Al10 4.65 -2.40 13.51; N14 4.65 -0.65 13.72; Al18 3.10 -0.05 12.95; Al19 6.21 -0.05 12.95; N22 3.11 1.85 12.88; N23 6.20 1.85 12.88; C113 4.62 1.83 15.97; C114 3.20 2.06 16.49; H115 3.22 2.40 17.52; H116 2.69 2.84 15.91; H117 2.62 1.13 16.44; C118 5.50 1.00 16.90; H119 5.65 1.52 17.85; H120 5.03 0.03 17.10; H121 6.47 0.80 16.45; H122 4.56 1.19 15.06; H123 5.11 2.81 15.80", "the saddle": "Al2 4.66 2.49 13.73; N6 4.65 4.29 13.73; Al10 4.65 -2.35 13.53; N14 4.65 -0.56 13.75; Al18 3.06 -0.03 12.89; Al19 6.25 -0.03 12.90; N22 3.10 1.85 12.85; N23 6.21 1.85 12.87; C113 4.59 1.51 15.64; C114 3.16 1.71 16.13; H115 3.11 1.84 17.22; H116 2.71 2.64 15.72; H117 2.53 0.86 15.87; C118 5.36 0.54 16.54; H119 5.46 0.93 17.56; H120 4.84 -0.42 16.60; H121 6.36 0.33 16.15; H122 4.63 0.50 14.61; H123 5.13 2.47 15.76", "the path's end": "Al2 4.65 2.60 13.88; N6 4.65 4.43 13.69; Al10 4.65 -2.57 13.50; N14 4.66 -0.73 13.73; Al18 3.06 -0.01 12.92; Al19 6.25 -0.02 12.92; N22 3.13 1.86 12.90; N23 6.18 1.86 12.91; C113 4.47 2.14 15.83; C114 3.00 2.38 16.19; H115 2.79 2.31 17.27; H116 2.64 3.36 15.86; H117 2.35 1.59 15.74; C118 4.98 0.89 16.54; H119 5.03 1.03 17.63; H120 4.30 0.04 16.40; H121 5.98 0.57 16.22; H122 4.67 -0.41 14.70; H123 5.03 3.00 16.25"}, "run_times": ["relaxations with the learned potential PET-MAD and D3(BJ) (112 atoms): 27 s on 8 vCPUs (Intel Xeon).", "search for the step's paths with the learned potential PET-MAD and D3(BJ) (123 atoms): 1,687 s on 16 vCPUs (Intel Xeon).", "r²SCAN+rVV10 relaxation in VASP, with the learned potential PET-MAD choosing the steps, 6 runs (112 to 123 atoms): 422 to 1,304 s each on 32 vCPUs (AMD EPYC, Intel Xeon).", "r²SCAN+rVV10 single point in VASP, after a rough start in RPBE, 14 runs (112 to 123 atoms): 286 to 1,087 s each on 32 vCPUs (AMD EPYC, Intel Xeon).", "r²SCAN+rVV10 relaxation of a molecule in VASP, with the learned potential PET-MAD choosing the steps (11 atoms): 1,360 s on 8 vCPUs (AMD EPYC).", "r²SCAN+rVV10 single point of a molecule in VASP, after a rough start in RPBE, 2 runs (11 atoms): 50 to 146 s each on 8 vCPUs (AMD EPYC).", "r²SCAN+rVV10 search for saddles and their ends in VASP, with the learned potential PET-MAD choosing the steps (123 atoms): 2,478 s on 32 vCPUs (AMD EPYC).", "rev-vdW-DF2 single point of a molecule in VASP, after a rough start in RPBE (11 atoms): 40 s on 8 vCPUs (AMD EPYC).", "RPBE single point of a molecule in VASP, after a rough start in RPBE (11 atoms): 34 s on 8 vCPUs (AMD EPYC).", "HSE06-D3(BJ) single point of a molecule in VASP, after a rough start in RPBE (11 atoms): 51 s on 8 vCPUs (AMD EPYC).", "rev-vdW-DF2 single point in VASP, after a rough start in RPBE, 5 runs (112 to 123 atoms): 312 to 368 s each on 16 vCPUs (AMD EPYC, Intel Xeon).", "RPBE single point in VASP, after a rough start in RPBE, 5 runs (112 to 123 atoms): 225 to 336 s each on 16 vCPUs (AMD EPYC, Intel Xeon).", "HSE06-D3(BJ) single point in VASP, after a rough start in RPBE, 5 runs (112 to 123 atoms): 1,116 to 3,504 s each on 32 vCPUs (AMD EPYC).", "r²SCAN+rVV10 force constants by finite differences in VASP, 4 runs (112 to 123 atoms): 4,051 to 18,143 s each on 32 vCPUs (AMD EPYC).", "r²SCAN+rVV10 force constants by finite differences in VASP (11 atoms): 1,532 s on 8 vCPUs (AMD EPYC).", "search for the lowest product with the learned potential PET-MAD and D3(BJ) (123 atoms): 466 s on 16 vCPUs (AMD EPYC)."]}